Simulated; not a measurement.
{"formula": "C22H32CuF2N4O6", "space_group": "P-1", "property": "magnetic ground state among collinear orders", "method": {"name": "r²SCAN+rVV10", "program": "dft", "known_error": "On insulators without a U in our tests, it told rightly whether a magnet has a net moment or is an antiferromagnet in 124 of 135, missed measured ordered moments by 0.4 μB on average, and gave an order to 9 of 22 that really have none. Its competing phases and elements may have used any of our builds. Put on one zero, their energies agreed within 0.13 meV per atom in nine of ten, but about one magnetic run in fifty ended in another state."}, "notes": ["The moments are spins alone, and a site's is that within a sphere whose radius is about 0.4 of its atom's shortest bond.", "A label such as N1 counts that element's sites, in the structure's order.", "r²SCAN binds monovalent Cu in oxides too weakly against divalent Cu and the metal, by about 0.1 eV for each Cu atom in our test against measurement. So it makes Cu₂O unstable against CuO and Cu, though the real one is stable.", "Without a U, the gap in r²SCAN+rVV10 of a compound with moments on an open d shell can be several times too narrow."], "caution": "Some of these results are doubtful; see the notes after them.", "values": {"magnetic_order": "ferromagnetic", "kind_of_order_is_decided_in_this_method": false, "net_moment_μB_per_formula_unit": 1.0, "magnetisation_T": 0.021, "site_moments_μB": {"N1": 0.03, "N2": 0.03, "Cu": 0.63}}, "structure": {"cell": {"a": 7.002, "b": 7.154, "c": 11.942, "alpha": 103.54, "beta": 100.63, "gamma": 100.42}, "sites": [["N", "2i", 0.2073, 0.1756, 0.1474], ["N", "2i", 0.1997, 0.8725, 0.9298], ["H", "2i", -0.0264, 0.7795, 0.3738], ["H", "2i", 0.0538, 0.1394, 0.2772], ["H", "2i", 0.0583, 0.5709, 0.8608], ["H", "2i", 0.1788, 0.2577, 0.871], ["H", "2i", 0.1705, 0.531, 0.0816], ["H", "2i", 0.1888, 0.3862, 0.3026], ["H", "2i", 0.1667, 0.8357, 0.2263], ["H", "2i", 0.1866, 0.6665, 0.7658], ["H", "2i", 0.289, 0.0845, 0.1774], ["H", "2i", 0.2845, 0.833, 0.9956], ["H", "2i", 0.2974, 0.9681, 0.9027], ["H", "2i", 0.3143, 0.2543, 0.5605], ["H", "2i", 0.3639, 0.5205, 0.0075], ["H", "2i", 0.4465, 0.4319, 0.1973], ["H", "2i", 0.4443, 0.2419, 0.0716], ["H", "2i", 0.4927, 0.6916, 0.5904], ["Cu", "1a", 0, 0, 0], ["C", "2i", 0.0957, 0.2545, 0.2342], ["C", "2i", 0.0932, 0.6999, 0.8282], ["C", "2i", 0.1302, 0.7761, 0.3892], ["C", "2i", 0.2265, 0.7356, 0.4895], ["C", "2i", 0.2483, 0.4298, 0.0355], ["C", "2i", 0.2399, 0.8092, 0.3072], ["C", "2i", 0.3498, 0.3235, 0.1169], ["C", "2i", 0.4247, 0.724, 0.5102], ["C", "2i", 0.4449, 0.1647, 0.7663], ["C", "2i", 0.4401, 0.7999, 0.3244], ["C", "2i", 0.4693, 0.2451, 0.5739], ["O", "2i", 0.1076, 0.2945, 0.9355], ["O", "2i", 0.2837, 0.2206, 0.7617], ["O", "2i", 0.4827, 0.9167, 0.1578], ["F", "2i", 0.1224, 0.7049, 0.5707]], "relaxed_in": "r²SCAN+rVV10", "starting_structure": "a measured one from the Crystallography Open Database"}, "ground_state": {"method": "r²SCAN+rVV10", "program": "dft", "energy_above_hull_meV_per_atom": 185}, "notes_on_the_results": {"notes": ["Its volume ends 6% smaller than in the measured structure from which it began. The calculation leaves out thermal and zero-point expansion.", "The magnetic order is undecided, since the lowest states are too close to rank with confidence. One of them has opposed spins and no net moment, and the values are for another. The spins lie 7.0 Å or more apart and hardly couple, so they would be paramagnetic at all but the lowest temperatures.", "This is the lowest state found from nine collinear starts. With the full k-points, and relaxed only where that promised a gain, the best other state, in which the share of Cu–Cu pairs that are opposed is all at 7.00 Å, none at 7.15 Å and none at 11.94 Å, lies within 0.1 meV per Cu of it."]}}